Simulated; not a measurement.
{"formula": "Ra4TeI5", "space_group": "Immm", "property": "electric field gradients and quadrupole couplings", "method": {"name": "r²SCAN+rVV10", "program": "dft", "known_error": "In our tests on 74 crystals, 83 quadrupole couplings of various elements lay typically 10% from the measured ones, and within 25% four times in five, though small ones can be far off."}, "notes": ["The gradients are for atoms at rest. Vzz is the tensor's principal value of largest size. A coupling is the size of eQVzz/h, for the isotope's tabulated quadrupole moment Q (Stone, IAEA, INDC(NDS)-0833, 2021). A site's number counts its element's sites in the structure's order.", "Spin–orbit coupling is left out, which can move the gradients at and beside Te and I. In our tests it moved some heavy elements' by next to nothing, and Bi's in Bi₂Se₃ by over half.", "We haven't compared a gradient at Ra1 and Ra2 with measurement, so the known error doesn't cover it.", "The remaining notes are on the crystal's structure and ground state.", "Nearly all the compounds of Ra from which the hull is built are copies of like elements' compounds, so a missing competing phase is likelier than usual."], "caution": "Some of these results are doubtful; see the notes after them.", "values": {"sites": {"Ra1": {"Vzz_1e21_V_per_m2": -7.59, "asymmetry": 0.4}, "Ra2": {"Vzz_1e21_V_per_m2": -0.31, "asymmetry": 0.34}, "Te": {"Vzz_1e21_V_per_m2": 7.64, "asymmetry": 0.74}, "I1": {"Vzz_1e21_V_per_m2": -8.63, "asymmetry": 0.96, "Vzz_axis": "along c", "isotope": "127I", "quadrupole_coupling_size_MHz": 144, "highest_NQR_line_MHz": 38.3}, "I2": {"Vzz_1e21_V_per_m2": 4.82, "asymmetry": 0.66, "Vzz_axis": "at 54° to its shortest bond (to Ra)", "isotope": "127I", "quadrupole_coupling_size_MHz": 80.2, "highest_NQR_line_MHz": 22.5}}}, "structure": {"cell": {"a": 5.335, "b": 9.283, "c": 20.328}, "sites": [["Ra", "4g", 0, 0.2543, 0], ["Ra", "4i", 0, 0, 0.3194], ["Te", "2c", 0.5, 0.5, 0], ["I", "2b", 0, 0.5, 0.5], ["I", "8l", 0, 0.2369, 0.1724]], "relaxed_in": "r²SCAN+rVV10", "starting_structure": "a guess, made by putting other elements into another crystal's structure, with its cell estimated from like compounds, by learned potentials and a fit to DFT's volumes"}, "ground_state": {"method": "r²SCAN+rVV10", "program": "dft", "energy_above_hull_meV_per_atom": 87, "magnetic_order": "none"}, "notes_on_the_results": {"notes": ["By Löwdin's projections, I1's p orbital along the axis of Vzz holds 1.84 electrons, and the two across it 1.74 each on average; I2's p orbital along the axis of Vzz holds 1.76 electrons, and the two across it 1.79 each on average. These counts move charge from anions to cations, so they compare only between sites with like neighbours, and to about 0.03 electron. In our tests an imbalance of under 0.2 electron followed the gradient poorly.", "At Ra1, Ra2 and Te, a coarser mesh of k-points may change the gradient by up to a quarter, or by 0.04 × 10²¹ V/m² where it is small.", "Where the asymmetry is near 1, Vzz's sign and axis say little.", "The remaining notes are on the crystal's structure and ground state.", "The crystal's relaxation began in space group C2/m with 10 atoms in the primitive cell, and ended within 0.03 Å of the higher symmetry of space group Immm."]}, "run_times": {"this_property": ["r²SCAN+rVV10 single point with electric field gradients, 2 runs (10 atoms): 67 s (800 k-points) and 2.2 min (384 k-points) on 16 vCPUs.", "r²SCAN+rVV10 single point (10 atoms, 200 k-points): 89 s on 16 vCPUs (Intel Xeon).", "Together these used 77 vCPU-minutes."]}}